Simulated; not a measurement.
{"formula": "Ba3AgGa", "space_group": "C2/m", "property": "plasma frequency and Fermi velocity", "method": {"name": "r²SCAN", "program": "The DFT code and BoltzTraP2 26.3.1", "known_error": "In our tests on 28 metals, its plasma frequencies missed the measured ones by 13% in the median and were mostly too high, most of all in the magnets Fe and FeSn, at 1.7 and 2.6 times the measured."}, "notes": ["BoltzTraP2 interpolated the bands from 396 irreducible k-points. The sums over the Fermi surface are at 300 K, without spin–orbit coupling. The plasma frequency is Drude's, unscreened. All electrons are taken to have one mean free path λ, which isn't calculated. Correlations that make electrons heavier are left out.", "These are the figures of the magnetic order that is given, and can change much with that order.", "The remaining notes are on the crystal's structure and ground state.", "r²SCAN can give a metal moments that are too large, or that the real one lacks, and can choose the wrong order."], "caution": "The crystal's structure or ground state is in some doubt; see the notes after the results.", "structure": {"cell": {"a": 19.76, "b": 4.449, "c": 10.087, "beta": 99.94}, "sites": [["Ba", "4i", 0.0642, 0, 0.3435], ["Ba", "4i", 0.2189, 0, 0.6964], ["Ba", "4i", 0.4002, 0, 0.0413], ["Ag", "4i", 0.4345, 0, 0.4001], ["Ga", "4i", 0.2279, 0, 0.0457]], "relaxed_in": "r²SCAN", "starting_structure": "a calculated one from the Alexandria database"}, "values": {"plasma_frequency_eV": 1.27, "rms_fermi_velocity_1e5_m_per_s": 1.86, "resistivity_times_mean_free_path_1e-16_ohm_m2": 61.4, "lowest_plasma_frequency_eV": 0.82, "highest_plasma_frequency_eV": 1.53, "resistivity_times_mean_free_path_along_best_axis_1e-16_ohm_m2": 42.2, "resistivity_times_mean_free_path_along_worst_axis_1e-16_ohm_m2": 130, "spin_polarisation_of_current_percent": -5}, "ground_state": {"method": "r²SCAN", "program": "dft", "energy_above_hull_meV_per_atom": 46, "magnetic_order": "ferrimagnetic", "kind_of_order_is_decided_in_this_method": false}, "notes_on_the_results": {"notes": ["The plasma frequency is 1.53 eV along b, 1.35 along a and 0.82 normal to the ab plane, with a root mean square of 1.27.", "The resistivity times λ is 42.2 × 10⁻¹⁶ Ω m² along b, 57.2 along a and 130 normal to the ab plane, with a harmonic mean of 61.4.", "The mean plasma frequency is 0.87 eV for the majority spin and 0.92 eV for the minority spin, which add in squares. In these sums the two spins have 0.38 and 0.40 states per eV and atom, with root-mean-square velocities of 1.83 and 1.88 × 10⁵ m/s. With one relaxation time, the current's spin polarisation is 5%, in favour of the minority spin.", "The remaining notes are on the crystal's structure and ground state.", "The magnetic order is undecided, since the lowest states are too close to rank with confidence."]}, "run_times": {"this_property": ["r²SCAN single point with band energies, 5 runs (10 atoms, 240 k-points, spin-polarised): from 77 s (bands at 60 k-points) to 3.8 min (bands at 320 k-points) on 16 vCPUs (Intel Xeon), summing to 12 min.", "BoltzTraP2, band interpolation and Boltzmann transport, 3 runs (10 atoms): from 3 s (13 bands, 60 irreducible k-points) to 5 s (14 bands, 396 irreducible k-points) on 4 vCPUs (Intel Xeon), summing to 11 s.", "Together these used 3.2 vCPU-hours."]}}